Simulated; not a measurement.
{"formula": "Sc2Cu", "space_group": "Pnma", "property": "plasma frequency and Fermi velocity", "method": {"name": "r²SCAN", "program": "The DFT code and BoltzTraP2 26.3.1", "known_error": "In our tests on 28 metals, its plasma frequencies missed the measured ones by 13% in the median and were mostly too high, most of all in the magnets Fe and FeSn, at 1.7 and 2.6 times the measured."}, "notes": ["BoltzTraP2 interpolated the bands from 1040 irreducible k-points. The sums over the Fermi surface are at 300 K, without spin–orbit coupling. The plasma frequency is Drude's, unscreened. All electrons are taken to have one mean free path λ, which isn't calculated. Correlations that make electrons heavier are left out."], "values": {"plasma_frequency_eV": 1.8, "rms_fermi_velocity_1e5_m_per_s": 2.13, "resistivity_times_mean_free_path_1e-16_ohm_m2": 35.6, "lowest_plasma_frequency_eV": 1.68, "highest_plasma_frequency_eV": 2.0, "resistivity_times_mean_free_path_along_best_axis_1e-16_ohm_m2": 30.6, "resistivity_times_mean_free_path_along_worst_axis_1e-16_ohm_m2": 42.4}, "structure": {"cell": {"a": 6.339, "b": 4.589, "c": 8.068}, "sites": [["Sc", "4c", 0.0174, 0.25, 0.1808], ["Sc", "4c", 0.1475, 0.25, 0.5825], ["Cu", "4c", 0.2401, 0.25, 0.9026]], "relaxed_in": "r²SCAN", "starting_structure": "a calculated one from the Open Quantum Materials Database"}, "ground_state": {"method": "r²SCAN", "program": "dft", "energy_above_hull_meV_per_atom": 0, "magnetic_order": "none"}, "notes_on_the_results": {"notes": ["The plasma frequency is 2.00 eV along b, 1.71 along a and 1.68 along c, with a root mean square of 1.80. On their own k-mesh, these sums have 0.54 states per eV and atom at the Fermi level.", "The resistivity times λ is 30.6 × 10⁻¹⁶ Ω m² along b, 35.7 along a and 42.4 along c, with a harmonic mean of 35.6."]}, "run_times": {"this_property": ["r²SCAN single point with band energies, 7 runs (12 atoms, 200 k-points): from 10 s (bands at 60 k-points) to 40 s (bands at 1,040 k-points) on 16 vCPUs (AMD EPYC), summing to 2.6 min.", "BoltzTraP2, band interpolation and Boltzmann transport, 4 runs (12 atoms, 10 bands): from 4 s (60 irreducible k-points) to 8 s (1,040 irreducible k-points) on 4 vCPUs (AMD EPYC), summing to 21 s.", "Together these used 42 vCPU-minutes."]}}